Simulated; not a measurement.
{"formula": "Ba3SrBi2O9", "space_group": "P-3m1", "property": "phonon spectrum", "method": {"name": "harmonic phonons by finite displacements in r²SCAN", "program": "Our DFT code for the forces and phonopy 4.13 for the interpolation, with our own scripts for the force constants and sums", "known_error": "In our tests of r²SCAN, 11 of 136 crystals with a measured structure had an imaginary mode, and in 7 crystals whose lowest mode was at 20i to 73i cm⁻¹, VASP's lay within 9 cm⁻¹ of it."}, "notes": ["The force constants are from frozen waves at 4 distinct wavevectors, on a superlattice that is at least 12 Å across.", "The LO–TO splitting is from Born charges and ε∞ found by perturbation theory in our DFT code with r²SCAN.", "The zone's boundary is listed only where a wave doubles the cell.", "The dispersion's lines are in the reciprocal axes of the conventional cell, and run from Γ up to the wave that doubles the primitive cell. A point with * is interpolated, which is least sure for the lowest branches, and can make a real mode imaginary. At ζ = 0 the longitudinal modes have their shift for that direction.", "A negative frequency is an imaginary one.", "The vibrations are calculated without spin–orbit coupling, which can shift them with such heavy atoms."], "caution": "Some of these results are doubtful; see the notes after them.", "structure": {"cell": {"a": 6.138, "c": 7.64}, "sites": [["Ba", "1a", 0, 0, 0], ["Ba", "2d", "1/3", "2/3", 0.3271], ["Sr", "1b", 0, 0, 0.5], ["Bi", "2d", "1/3", "2/3", 0.8348], ["O", "3e", 0.5, 0, 0], ["O", "6i", 0.1734, 0.8266, 0.6898]], "relaxed_in": "r²SCAN", "starting_structure": "a calculated one from the Alexandria database"}, "values": {"has_imaginary_modes": true, "most_imaginary_frequency_cm-1": -134, "most_imaginary_at": "A", "highest_frequency_cm-1": 712, "optical_frequencies_at_gamma_cm-1": [-118, -102, -102, -65, 37, 37, 52, 52, 56, 56, 56, 60, 79, 80, 80, 127, 127, 167, 169, 175, 175, 196, 200, 200, 202, 202, 230, 274, 274, 281, 281, 291, 333, 443, 443, 560, 625, 625, 625, 625, 678, 712], "frequencies_at_zone_boundary_cm-1": {"A": [-134, -131, -131, 35, 39, 39, 45, 45, 51, 51, 51, 77, 77, 82, 82, 83, 87, 109, 130, 138, 138, 162, 166, 166, 197, 197, 218, 218, 223, 252, 252, 273, 291, 291, 326, 344, 445, 445, 603, 623, 623, 627, 627, 703, 710], "M": [-113, 34, 36, 38, 46, 48, 56, 60, 68, 71, 74, 80, 80, 87, 88, 88, 125, 129, 130, 148, 149, 166, 179, 181, 188, 203, 213, 230, 241, 254, 254, 264, 279, 323, 332, 335, 448, 514, 541, 622, 628, 633, 675, 684, 706], "L": [-99, -19, 20, 33, 41, 48, 52, 57, 72, 75, 77, 78, 79, 91, 94, 99, 106, 134, 140, 141, 146, 163, 187, 189, 192, 208, 213, 222, 241, 249, 252, 255, 271, 324, 331, 338, 447, 523, 541, 624, 626, 634, 676, 678, 706]}, "dispersion_cm-1": {"(ζ, 0, 0)": {"ζ = 0": [-118, -102, -101, -65, 0, 0, 0, 37, 52, 52, 56, 56, 56, 60, 72, 79, 80, 105, 127, 142, 167, 169, 175, 196, 197, 200, 200, 202, 230, 274, 274, 277, 281, 291, 316, 333, 443, 462, 560, 625, 625, 625, 677, 678, 712], "ζ = 1/4*": [-112, -83, -53, 19, 40, 43, 49, 56, 56, 60, 64, 65, 70, 78, 80, 86, 101, 112, 129, 147, 154, 174, 174, 175, 188, 199, 208, 218, 242, 253, 270, 274, 282, 314, 321, 331, 446, 485, 554, 623, 627, 629, 676, 680, 710], "ζ = 1/2": [-113, 34, 36, 38, 46, 48, 56, 60, 68, 71, 74, 80, 80, 87, 88, 88, 125, 129, 130, 148, 149, 166, 179, 181, 188, 203, 213, 230, 241, 254, 254, 264, 279, 323, 332, 335, 448, 514, 541, 622, 628, 633, 675, 684, 706]}, "(ζ, ζ, 0)": {"ζ = 0": [-118, -102, -101, -65, 0, 0, 0, 37, 52, 52, 56, 56, 56, 60, 72, 79, 80, 105, 127, 142, 167, 169, 175, 196, 197, 200, 200, 202, 230, 274, 274, 277, 281, 291, 316, 333, 443, 462, 560, 625, 625, 625, 677, 678, 712], "ζ = 1/3*": [-62, -62, -62, 42, 42, 50, 50, 52, 66, 66, 78, 78, 86, 86, 103, 130, 130, 130, 136, 147, 151, 151, 180, 180, 209, 209, 219, 227, 237, 237, 260, 268, 268, 326, 333, 333, 450, 529, 529, 625, 625, 635, 680, 680, 705], "ζ = 1/2": [-113, 34, 36, 38, 46, 48, 56, 60, 68, 71, 74, 80, 80, 87, 88, 88, 125, 129, 130, 148, 149, 166, 179, 181, 188, 203, 213, 230, 241, 254, 254, 264, 279, 323, 332, 335, 448, 514, 541, 622, 628, 633, 675, 684, 706]}, "(0, 0, ζ)": {"ζ = 0": [-118, -102, -102, -65, 0, 0, 0, 37, 37, 52, 52, 56, 56, 60, 75, 80, 80, 107, 127, 127, 167, 169, 175, 175, 200, 200, 202, 202, 214, 274, 274, 276, 281, 281, 332, 333, 443, 443, 602, 625, 625, 625, 625, 701, 712], "ζ = 1/4*": [-128, -118, -118, -35, 28, 28, 40, 40, 40, 54, 54, 67, 67, 70, 79, 81, 81, 105, 132, 132, 154, 165, 176, 176, 188, 188, 216, 216, 219, 262, 262, 275, 288, 288, 327, 341, 444, 444, 602, 624, 624, 627, 627, 702, 711], "ζ = 1/2": [-134, -131, -131, 35, 39, 39, 45, 45, 51, 51, 51, 77, 77, 82, 82, 83, 87, 109, 130, 138, 138, 162, 166, 166, 197, 197, 218, 218, 223, 252, 252, 273, 291, 291, 326, 344, 445, 445, 603, 623, 623, 627, 627, 703, 710]}}, "density_of_states": {"bin_width_cm-1": 40, "percent_of_modes": [3, 19, 10, 9, 8, 9, 7, 3, 5, 0, 0, 3, 1, 2, 1, 7, 2, 4], "percent_imaginary": 5.8}, "mean_frequency_cm-1": null, "zero_point_energy_meV_per_atom": null, "vibrational_entropy_J_per_K_mol_atoms": null, "isochoric_heat_capacity_J_per_K_mol_atoms": null}, "ground_state": {"method": "r²SCAN", "program": "our DFT code", "energy_above_hull_meV_per_atom": 13, "magnetic_order": "none"}, "notes_on_the_results": {"notes": ["There are imaginary modes at 4 of the 4 wavevectors that were calculated. The lowest calculated mode is 134i cm⁻¹ at A. It has 100% of its kinetic energy on O, and moves the atoms mostly perpendicular to c. O moves furthest. So the crystal would distort at 0 K, unless zero-point motion prevents it. Heat can make such a structure stable, which harmonic phonons can't show.", "The optical frequencies at Γ are without the shift of the longitudinal modes, which takes none above the highest.", "The sums over the modes don't count as values, since they need every mode to be real. With every imaginary mode, which is 5.8% of all, taken as a real one of the same size, the sums over the zone give a mean frequency of 240 cm⁻¹, a zero-point energy of 44.6 meV per atom, and at 298 K an entropy of 32.6 and a heat capacity of 21.4 J/(K·mol of atoms). The lowest gap in the spectrum runs from 344 to 443 cm⁻¹.", "The remaining notes are on the crystal's structure and ground state.", "The crystal lies 13 meV per atom above another structure of this formula, one from our own calculations in space group C2.", "At its size, the gap in r²SCAN is typically 20 to 40% too narrow, by our tests, and can be under half the real one."]}, "run_times": {"this_property": ["Our DFT code, r²SCAN single point (15 atoms, 288 k-points): 29 s on 4 vCPUs (AMD EPYC).", "Our DFT code, r²SCAN single point, 52 runs: from 19 s (15 atoms, 288 k-points) to 74 s (30 atoms, 144 k-points) on 16 vCPUs, summing to 39 min.", "Our DFT code, r²SCAN DFPT permittivity and Born charges with their ground state (15 atoms, 100 k-points, further k-points of its own for the field's response): 48 s on 16 vCPUs (AMD EPYC).", "phonopy, phonon spectrum and thermal properties from given force constants (15 atoms): 5 s on 4 vCPUs (AMD EPYC).", "phonopy, phonon density of states from given force constants (15 atoms): 2 s on 4 vCPUs (AMD EPYC).", "phonopy, phonon dispersion from given force constants (15 atoms): 2 s on 4 vCPUs (AMD EPYC).", "Together these used 11 vCPU-hours."]}}